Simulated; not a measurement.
{"formula": "BaSn2Te4", "space_group": "I422", "property": "electric field gradients and quadrupole couplings", "method": {"name": "r²SCAN+rVV10", "program": "dft", "known_error": "In our tests on 74 crystals, 83 quadrupole couplings of various elements lay typically 10% from the measured ones, and within 25% four times in five, though small ones can be far off."}, "notes": ["The gradients are for atoms at rest. Vzz is the tensor's principal value of largest size. A coupling is the size of eQVzz/h, for the isotope's tabulated quadrupole moment Q (Stone, IAEA, INDC(NDS)-0833, 2021).", "Spin–orbit coupling is left out, which can move the gradients at and beside Sn and Te. In our tests it moved some heavy elements' by next to nothing, and Bi's in Bi₂Se₃ by over half."], "caution": "Some of these results are doubtful; see the notes after them.", "values": {"sites": {"Ba": {"Vzz_1e21_V_per_m2": 1.7, "asymmetry": 0.0, "Vzz_axis": "along c", "isotope": "137Ba", "quadrupole_coupling_size_MHz": 9.69, "highest_NQR_line_MHz": 4.85}, "Sn": {"Vzz_1e21_V_per_m2": -3.1, "asymmetry": 0.33}, "Te": {"Vzz_1e21_V_per_m2": -40.6, "asymmetry": 0.51}}}, "structure": {"cell": {"a": 8.498, "c": 7.31}, "sites": [["Ba", "2a", 0, 0, 0], ["Sn", "4c", 0, 0.5, 0], ["Te", "8j", 0.1895, 0.6895, 0.25]], "relaxed_in": "r²SCAN+rVV10", "starting_structure": "a calculated one from the Alexandria database"}, "ground_state": {"method": "r²SCAN+rVV10", "program": "dft", "energy_above_hull_meV_per_atom": 98, "magnetic_order": "none"}, "notes_on_the_results": {"notes": ["At Sn and Te, a coarser mesh of k-points may change the gradient by up to a quarter, or by 0.04 × 10²¹ V/m² where it is small."]}, "run_times": {"this_property": ["r²SCAN+rVV10 single point with electric field gradients, 2 runs (7 atoms): 13 s (9×9×9 k-mesh) and 24 s (1,536 k-points) on 16 vCPUs (AMD EPYC)."]}}